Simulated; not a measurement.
{"formula": "Ca3ReO6", "space_group": "P2_1/c", "property": "electronic permittivity and Born charges", "method": {"name": "HSE06 perturbation theory, with the ions held, on the structure from r²SCAN, in its magnetic order", "program": "dft", "known_error": "In our tests of HSE06 on 15 magnetic insulators, beside four in which it gave no value or didn't finish, the electronic permittivity was typically 6% from the measured one, and no crystal's mean error was much over 10%, except in two compounds of Eu, whose values were 20 and 51% too high, but no tested crystal had a moment on a 4d or 5d metal."}, "notes": ["The indices and the reflectance, at normal incidence, hold well below the gap and above the vibrations, and the polarisability is by Clausius and Mossotti's relation. A single permittivity is a mean over directions, and the single index and the reflectance follow from the mean electronic permittivity. The principal indices are listed lowest first, and the birefringence is their spread.", "Tensors have x along a and y in the plane of a and b, and a Born tensor is that of the atom at its site's listed position, with a row for each direction of the field. An element's sites are numbered in the structure's order.", "The structure's stability wasn't tested in HSE06.", "The values leave out spin–orbit coupling.", "The remaining notes are on the crystal's structure and ground state.", "A real form can lie above another if it is made at high pressure or temperature. DFT can also misrank two forms, as r²SCAN puts rutile above anatase, and hcp Co above bcc.", "The magnetic orders were compared without spin–orbit coupling, which is strong on Re, and can change which is lowest.", "r²SCAN can choose the wrong magnetic order, or give one to a crystal that really has none."], "caution": "Some of these results are doubtful; see the notes after them.", "structure": {"cell": {"a": 5.496, "b": 5.809, "c": 9.677, "beta": 124.21}, "sites": [["Ca", "2a", 0, 0, 0], ["Ca", "4e", 0.2597, 0.0598, 0.7464], ["Re", "2d", 0.5, 0, 0.5], ["O", "4e", 0.1606, 0.0543, 0.2737], ["O", "4e", 0.2641, 0.6701, 0.0464], ["O", "4e", 0.4028, 0.2208, 0.071]], "relaxed_in": "r²SCAN", "starting_structure": "a calculated one from the Materials Project"}, "values": {"electronic_permittivity": 4.22, "refractive_index": 2.05, "principal_refractive_indices": [2.014, 2.063, 2.085], "birefringence": 0.071, "reflectance_below_the_gap": 0.119, "electronic_polarisability_Å3_per_formula_unit": 15.8, "electronic_permittivity_tensor": [[4.19, 0, -0.15], [0, 4.26, 0], [-0.15, 0, 4.21]], "born_charges_e": [{"site": "Ca1", "mean": 2.91, "tensor": [[2.84, -0.32, 0.41], [0.24, 3.03, 0.1], [-0.39, 0.25, 2.85]]}, {"site": "Ca2", "mean": 2.44, "tensor": [[2.54, -0.15, -0.17], [-0.15, 2.45, 0.09], [0.07, 0.32, 2.33]]}, {"site": "Re", "mean": 6.9, "tensor": [[7.31, 0.11, -0.32], [0.16, 6.85, -0.28], [-0.19, -0.01, 6.53]]}, {"site": "O1", "mean": -2.42, "tensor": [[-2.0, -0.08, -0.66], [-0.14, -1.62, 0.49], [-0.65, 0.37, -3.63]]}, {"site": "O2", "mean": -2.49, "tensor": [[-3.37, 1.07, 0.39], [1.11, -2.42, -0.27], [0.41, -0.18, -1.7]]}, {"site": "O3", "mean": -2.43, "tensor": [[-2.25, -0.9, 0.4], [-0.95, -3.35, 0.66], [0.45, 0.65, -1.7]]}]}, "ground_state": {"method": "r²SCAN", "program": "dft", "energy_above_hull_meV_per_atom": 6, "magnetic_order": "antiferromagnetic", "kind_of_order_is_decided_in_this_method": false}, "notes_on_the_results": {"notes": ["Where the gap without exact exchange is narrow or closed, as it is here, HSE06's electronic permittivity can be far off.", "The remaining notes are on the crystal's structure and ground state.", "The crystal lies 6 meV per atom above another structure of this formula, one from OQMD in space group R-3.", "The magnetic order is undecided, since the lowest states are too close to rank with confidence.", "The gap depends on the order: in r²SCAN and on the same k-points, another state, with a net moment of 1.0 μB per formula unit, has no gap.", "The ground state's band edges weren't searched for again with spin–orbit coupling, so its gap with that may be too wide.", "Without a U, the gap in r²SCAN of a compound with moments on an open d shell can be several times too narrow."]}, "run_times": {"this_property": ["HSE06 single point (40 atoms, 16 k-points, spin-polarised): 4.3 min on 16 vCPUs (Intel Xeon).", "HSE06 DFPT permittivity and Born charges with their ground state (40 atoms, 16 k-points, further k-points of its own for the field's response, spin-polarised): 22 min on 32 vCPUs (Intel Xeon).", "Together these used 13 vCPU-hours."]}}